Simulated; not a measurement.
{"formula": "Y5RuCu4", "space_group": "P4/mmm", "property": "phonon-limited electrical resistivity", "method": {"name": "Harmonic phonons and their coupling to the electrons by linear response in r²SCAN, without spin–orbit coupling, and then the Boltzmann equation, whose result our own script scales to the converged plasma energy", "program": "dft", "known_error": "In our tests it gave 0.35 to 1.6 times the measured resistivities of 37 compounds, and typically 0.85 times."}, "notes": ["The mesh of phonons stands for a supercell 14 Å wide. The electrons' smearing of 0.4 eV, with which the phonons were calculated, can hide a weak charge-density wave. For the sums over the Fermi surface, the phonons and their coupling were interpolated onto a much denser mesh.", "The resistivity that is given without an axis is the inverse of the conductivity's mean over directions, the mean free path is a mean too, and the plasma energy a root mean square.", "In our tests on 20 superconductors, λ in r²SCAN was typically 1.5 times the value inferred from experiment."], "values": {"resistivity_300K_microohm_cm": 26, "resistivity_by_axis_300K_microohm_cm": {"a": 25, "c": 29}, "resistivity_rise_300K_percent_per_K": 0.35, "resistivity_77K_microohm_cm": 5.2, "resistivity_of_8nm_wire_along_best_of_three_axes_300K_microohm_cm": 35, "current_weighted_mean_free_path_300K_nm": 5.7, "drude_lifetime_300K_fs": 9.9, "electronic_thermal_conductivity_by_wiedemann_franz_300K_W_per_m_K": 28, "plasma_energy_eV": 4.3, "plasma_energy_by_axis_eV": {"a": 4.5, "c": 4.1}, "root_mean_square_fermi_speed_1e6_m_per_s": 0.49, "states_of_both_spins_at_fermi_level_per_eV_per_atom": 0.61, "electron_phonon_coupling_lambda": 0.41, "transport_electron_phonon_coupling": 0.45, "phonon_energy_below_which_half_of_the_transport_coupling_lies_meV": 10, "phonon_energy_below_which_half_of_the_resistivity_at_77K_lies_meV": 9.3}, "structure": {"cell": {"a": 3.443, "c": 17.334}, "sites": [["Y", "1a", 0, 0, 0], ["Y", "2g", 0, 0, 0.2009], ["Y", "2g", 0, 0, 0.4045], ["Ru", "1d", 0.5, 0.5, 0.5], ["Cu", "2h", 0.5, 0.5, 0.0992], ["Cu", "2h", 0.5, 0.5, 0.3011]], "relaxed_in": "r²SCAN", "starting_structure": "a calculated one from the Alexandria database"}, "ground_state": {"method": "r²SCAN", "program": "dft", "energy_above_hull_meV_per_atom": 14, "magnetic_order": "none"}, "notes_on_the_results": {"notes": ["In μΩ cm, the resistivity is 1207 times the transport coupling, λ_tr, over the square of the plasma energy in eV, times 0.98 for how fully 300 K excites the phonons, and times 0.92 for the rest: the current favours the states that scatter least, and the bands change within kT of the Fermi level. The rise with temperature and the value at 77 K are by Ziman's formula, which at 77 K lay 10 to 80% above the full Boltzmann equation in our tests.", "The wire is a square one along a, the best of three directions at right angles, whose walls scatter every electron diffusely. Wires in other directions may differ: in our two tests on cubic metals, they gave up to 7% more in NiAl, and about twice as much in ReO₃.", "The mean free path isn't scaled to the converged plasma energy, and its convergence with the mesh for the Fermi surface wasn't checked. With an eighth of the points on the mesh for the Fermi surface, the resistivity comes out 2% higher, and changes by up to 3% along single directions, and the wire's differs by 1%. The full mesh's density of states is within 3% of the converged one. The phonons' own mesh wasn't refined. At q = (0, 0, 0.5), q = (0.5, 0, 0.5) and q = (0.5, 0.5, 0.5) in the reciprocal axes of the cell that is given, where a distortion would double the primitive cell, the phonons are merely interpolated, so an instability there could be missed."]}, "run_times": {"this_property": ["r²SCAN single point, 2 runs (10 atoms): 8 s (50 k-points) and 21 s (392 k-points) on 4 vCPUs (Intel Xeon).", "r²SCAN relaxation (10 atoms, 256 k-points, 3 steps): 11 s on 16 vCPUs (Intel Xeon).", "r²SCAN DFPT electron–phonon coupling with its ground state, Boltzmann resistivity and Eliashberg equations (10 atoms, 128 k-points, 16-point q-mesh, 3,456-point fine k- and q-mesh): 17 min on 60 vCPUs (Intel Xeon).", "Together these used 18 vCPU-hours."]}}